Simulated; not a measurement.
{"formula": "BaSrGdNbO6", "space_group": "P-1", "property": "magnetic ground state among collinear orders", "method": {"name": "r²SCAN", "program": "dft", "known_error": "On compounds whose moments are Gd's in our tests, it told rightly whether a magnet has a net moment or is an antiferromagnet in 74 of 88, and gave a net moment to 14 of the 68 antiferromagnets. Its competing phases and elements may have used any of our builds. Put on one zero, their energies agreed within 0.13 meV per atom in nine of ten, but about one magnetic run in fifty ended in another state."}, "notes": ["The moments are spins alone, and a site's is that within a sphere whose radius is about 0.4 of its atom's shortest bond.", "A label such as Gd1 counts that element's sites, in the structure's order.", "In a wide-gap oxide of Ti, V, Nb, Ta, Mo or W, the gap in r²SCAN is typically 0 to 15% below the measured edge of absorption, by our tests."], "caution": "Some of these results are doubtful; see the notes after them.", "structure": {"cell": {"a": 5.949, "b": 5.956, "c": 8.407, "alpha": 89.69, "beta": 89.77, "gamma": 89.71}, "sites": [["Ba", "2i", 0.0047, 0.516, 0.2502], ["Sr", "2i", 0.4972, 0.0245, 0.2492], ["Gd", "1a", 0, 0, 0], ["Gd", "1h", 0.5, 0.5, 0.5], ["Nb", "1b", 0, 0, 0.5], ["Nb", "1e", 0.5, 0.5, 0], ["O", "2i", 0.0729, 0.9865, 0.7327], ["O", "2i", 0.2066, 0.2605, 0.4759], ["O", "2i", 0.2366, 0.2965, 0.0197], ["O", "2i", 0.2619, 0.7967, 0.454], ["O", "2i", 0.3033, 0.7685, 0.0444], ["O", "2i", 0.4454, 0.5409, 0.7671]], "relaxed_in": "r²SCAN", "starting_structure": "a calculated one from the Alexandria database"}, "values": {"magnetic_order": "ferromagnetic", "kind_of_order_is_decided_in_this_method": false, "net_moment_μB_per_formula_unit": 7.0, "magnetisation_T": 0.55, "site_moments_μB": {"Gd1": 6.84, "Gd2": 6.83}, "list_of_orders": [{"order": "parallel spins", "energy_meV_per_magnetic_atom": 0}, {"order": "spins opposed in half of the Gd1–Gd2 pairs at 5.94 Å and none of the Gd1–Gd1 pairs at 5.95 Å", "energy_meV_per_magnetic_atom": 0.1}, {"order": "spins opposed in 1/3 of the Gd1–Gd2 pairs at 5.94 Å and half of the Gd1–Gd1 pairs at 5.95 Å", "energy_meV_per_magnetic_atom": 0.1}, {"order": "spins opposed in all of the Gd1–Gd2 pairs at 5.94 Å and none of the Gd1–Gd1 pairs at 5.95 Å", "energy_meV_per_magnetic_atom": 0.1}]}, "ground_state": {"method": "r²SCAN", "program": "dft", "energy_above_hull_meV_per_atom": 13}, "notes_on_the_results": {"notes": ["By their coarse meshes of k-points, the list's energies can be several meV off.", "The lowest orders that were compared lie within 1 meV per magnetic atom of each other, so in this method the crystal would order only below about 10 K, if at all, unless other pairs of spins couple more strongly.", "The magnetic order is undecided, since the lowest states are too close to rank with confidence. One of them has opposed spins and no net moment, and the values are for another.", "This is the lowest state found from 12 collinear starts. The list's distances and energies, per Gd, are from rougher runs with fewer k-points, on the structure relaxed from parallel spins. The gap depends on the order: in r²SCAN and on the same k-points, another state, with opposed spins and no net moment, has a gap that is 0.09 eV wider. In the rougher runs, an opposed order at +0.1 meV per Gd has a gap in r²SCAN that is 0.19 eV wider than parallel spins'. The list leaves out further states, from +0.1 up."]}}